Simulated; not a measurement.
{"formula": "Sr2ZnMoO6", "space_group": "I4/m", "property": "point defect", "of": {"defect": "Li on Zn's site"}, "method": {"name": "r²SCAN supercell at one k-point, searched from several starting structures in PBEsol, corrected for its size, and set against HSE06's band edges", "program": "VASP 6.6.1, with our DFT code for the band edges and the permittivity, and pydefect 0.10.1 for the correction", "known_error": "Twenty-four acceptors' levels were 0.26 eV from measured ones on average, and mostly too deep; formation energies were 0.5 eV off for Schottky and Frenkel pairs, nearly all in halides, and a like calculation of neutral oxygen vacancies was 0.8 eV off."}, "notes": ["Charges from +3 to −1 were calculated, in a supercell of 60 atoms whose images lie 9.7 Å apart. There, at one mean-value k-point, away from Γ, VASP relaxed 15 defect structures with PBEsol, and then, with r²SCAN, the best at each charge that the defect held. A relaxation stops, often at its first step in the second functional, once it is predicted to gain under 4 meV more in the first or 8 meV in the second, and that gain is counted. One that runs out of steps may have up to 50 meV left. The size correction (after Kumagai and Oba) uses a static permittivity of 30 to 37 by axis.", "Its structure at a charge of +1 isn't described here, and may differ by bonds that are broken or made. Only the nearest neighbours are listed, so longer bonds may be left out. In such a compound of Mo, HSE06's gap may be too wide as well as too narrow, and the levels' depths err with it. The edges' error also passes into the formation energies of charged states, and of those with a shallow or localised carrier.", "The remaining notes are on the crystal's structure and ground state.", "The gap in r²SCAN is typically 20 to 30% too narrow, by our tests."], "caution": "Some of these results are doubtful; see the notes after them.", "structure": {"cell": {"a": 5.562, "c": 8.019}, "sites": [["Sr", "4d", 0, 0.5, 0.25], ["Zn", "2a", 0, 0, 0], ["Mo", "2b", 0, 0, 0.5], ["O", "4e", 0, 0, 0.2607], ["O", "8h", 0.2189, 0.302, 0]], "relaxed_in": "r²SCAN", "starting_structure": "a measured one from the Crystallography Open Database"}, "values": {"host_band_gap_eV": 3.64, "stable_charges": null, "transition_levels": [{"charges": "+2/+1", "above_valence_band_eV": null, "below_conduction_band_eV": null}, {"charges": "+1/-1", "above_valence_band_eV": null, "below_conduction_band_eV": null}], "formation_energy_with_fermi_level_at_valence_band_top_eV": {"+2": null, "+1": null, "-1": 1.84}, "formation_energy_with_fermi_level_in_mid_gap_eV": 0.02, "growth_for_these_energies": {"favours_the_defect": "most", "chemical_potentials_from_elements_at_0_K_eV": {"Li": -2.52, "Zn": -2.17}, "in_equilibrium_with": ["O₂ gas at 1000 K and 1 bar", "solid ZnO from the Materials Project", "solid Sr₃MoO₆ (structure by analogy)", "solid SrMoO₄ from the Materials Project", "solid Li₄MoO₅"]}, "unpaired_electrons": {"+2": null, "+1": 0, "-1": 0}}, "ground_state": {"method": "r²SCAN", "program": "our DFT code", "energy_above_hull_meV_per_atom": 3, "magnetic_order": "none"}, "notes_on_the_results": {"notes": ["Aligned by the mean electrostatic potential, HSE06's valence-band top lies 0.89 eV below r²SCAN's, and its conduction-band bottom 0.24 eV above r²SCAN's, whose gap is 2.52 eV with the supercell's settings. Unless it is said below, a deep level stays put while those edges move, so its depth changes by that edge's shift.", "At a charge of −1, it has 6 O at 2.06 to 2.14 Å, where Zn had 6 O at 2.08 Å. At a charge of +2, with one unpaired electron and 85% of the atoms' spin on two O, it has 6 O at 1.87 to 2.18 Å, where Zn had 6 O at 2.08 Å, and lies 0.3 Å off the site, and one O atom has moved 1.2 Å off its site, and two O have formed a bond of 1.35 Å.", "These energies put the crystal 3 meV per atom above its competing phases of other formulas, which is within the functional's error, so it is taken as level with them, which narrows the chemical potentials' range or fixes them.", "The following capture's numbers are only for information, and aren't settled, since one of its two states is never stable. At a charge of 0 the defect can capture an electron from the conduction-band bottom, which frees 3.18 eV. The atoms then move, and give 1.32 eV to phonons, so the emission peaks at 1.85 eV. Of that relaxation, 0.31 eV is the correction for the cell's size, mostly for the ions' polarisation beyond it. The motion and its forces are only those within the cell. By the forces that set off that motion, the phonons' mean energy is 51 meV, and so the Huang–Rhys factor is 26. That makes the band 0.61 eV wide at half its height in the cold, and 0.70 eV at 300 K. The two states' parabolas cross 0.65 eV up, which is the classical barrier to capture without light. Any error in HSE06's gap passes into these energies. This capture is at the level (0/−1), 0.46 eV above the valence-band top and 3.18 eV below the conduction-band bottom. That isn't among the levels above, since the state at a charge of 0 misses being stable by 0.47 eV where it comes nearest. In that state the hole traps itself. It is shared by two O, which close from 2.71 to 2.37 Å and hold 56% and 30% of its orbital.", "Where this defect's charge is +2 or +1, an atom has left its site, or a carrier lies some way off, so the defect has no clear centre. The size correction's point charge is then put at whichever of several places, among the defect's parts, makes the correction largest. One point charge describes so extended a defect only roughly, so those energies and their levels are less sure.", "The closed shell at a charge of +1 came out unstable beside a stable open one, from whose structure it wasn't started. So a lower form or spin of it may have been missed, and its energy and levels aren't settled.", "These numbers aren't settled, and are only for information. With the Fermi level at the valence-band top, the formation energy came out at 0.12 eV at a charge of +1.", "With the Fermi level at the valence-band top, the formation energy is 1.38 eV at a charge of 0. By these runs that charge is never stable.", "O₂ is taken as no richer than at 1000 K and 1 bar, and all else is at 0 K. With the Fermi level near enough to the valence-band top, or less than 1.80 eV below the conduction-band bottom, its energy is below zero, so it would form until it had pushed the Fermi level back.", "With two or more holes, this defect may have a lower structure than the search found, since two O atoms can then bond, and not every pair was tried. So the values that this is likeliest to change aren't given, and the others are for the structures that were found.", "At one or more charges, the potentials at the distant atoms, on which the correction for the supercell's size is aligned, disagree among themselves. So that correction is unusually uncertain there, and the values that it's likeliest to spoil aren't given."]}, "run_times": {"this_property": ["Our DFT code, r²SCAN single point (10 atoms, 4×4×4 k-mesh): 12 s on 4 vCPUs (AMD EPYC 7R43).", "Our DFT code, HSE06 single point with band energies (10 atoms, 4×4×4 k-mesh, bands at 4 k-points): 35 s on 16 vCPUs (AMD EPYC).", "Our DFT code, r²SCAN single point with band energies (10 atoms, 6×6×6 k-mesh, bands at 4 k-points): 8 s on 4 vCPUs (AMD EPYC).", "Our DFT code, r²SCAN DFPT Γ-point phonons, permittivity and Born charges with their ground state (10 atoms, 5×5×5 k-mesh, further k-points of its own for the field's response): 21 s on 16 vCPUs (AMD EPYC).", "pydefect, finite-size charge corrections, 21 runs: 2 to 3 s each on 4 vCPUs (AMD EPYC), summing to 54 s.", "Its runs, timed or not, include those on the perfect crystal, and any on an element, but not those behind its hull of competing phases."]}}